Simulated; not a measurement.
{"material": "amorphous Ga₀.₆Hf₀.₄O₁.₇ on GaN", "family": "amorphous insulators on GaN and silicon carbide", "design": {"channel": "GaN", "host": "Ga", "guest": "Hf", "share": 0.4, "nitrogen": 0}, "what": "one periodic stack of amorphous Ga₀.₆Hf₀.₄O₁.₇ and GaN(0001), with two interfaces", "formula": "Ga146Hf17H18N120O82", "method": "Quenched from the melt with the learned potential PET-MAD, and partly relaxed in r²SCAN with the channel's inner planes held. The barriers use this stack's line-up, HSE06 edges for the channel, and dielectric-dependent PBE0 edges for the vibrating glass. The channel is two mirrored halves, whose backs are capped with hydrogen and face each other across a gap.", "check_against_measurements": {"summary": "Barriers for holes were compared with 18 photoemission values from three groups, mostly of simple oxides on GaN. A change of insulator within one group's values was 0.63 eV off, against 1.03 eV for predicting no change, but among the metal oxides alone it was hardly better than predicting no change. Barriers for electrons failed the same check (1.6 eV off, no better than no change), and oxynitrides, the interface's own dipole and the other properties are unchecked.", "properties": {"barrier for holes": {"bar": "missed, with an error in a change of 0.63 eV, where 0.5 was allowed and predicting no change gives 1.03", "least_change_taken_as_resolved": "0.65 eV"}}, "failed": {"barrier for electrons": "an error in a change of 1.63 eV, against a bar of 0.50 and 1.60 for predicting no change"}}, "known_limit": "Against 12 measured cases on GaN and SiC, ten of this method's conduction edges were within about 0.8 eV, as often high as low. MgO's was about 3 eV too low, and that of an oxide of Al and Ti 1.5 eV too high. So a change in the barrier for electrons between insulators was no better than predicting none.", "caveats": ["By our own rule, a cell is partly crystallised if its cations' strongest Bragg peak is over half a perfect crystal's. Glassy ones have 0.15 to 0.4 of it, and some lie between.", "The hybrid's gaps of these glasses can miss those of real films by about 2 eV either way. Silica's is 9.9 eV against a measured 8.9 (Afanas'ev and Stesmans, 2000), and MgO's barriers on GaN are 2.3 eV for holes and 0.1 for electrons, against a measured 1.2 and 2.8 (Supardan and colleagues, 2019)."], "against_photoemission": "This very pair wasn't compared. In the check's Ga₂O₃ on GaN, the insulator's conduction edge over the channel's valence edge is 0.38 eV below one group's measured value, and the barrier for holes is within 0.1 eV of one group's measured value. This design may miss by another amount.", "quench_ps": 13.8, "partly_crystallised": false, "strongest_bragg_peak_of_the_cations": 0.352, "barriers_ev": {"electrons": 0.787, "holes": 1.388}, "r2scan_gap_at_one_k_point_ev": 2.408, "largest_force_left_ev_angstrom": 0.075, "structure_from_learned_potential": {"lattice_angstrom": [[9.567, 5.524, 0.0], [-9.567, 5.524, 0.0], [0.0, 0.0, 46.322]], "sites_fractional": [["Ga", 0.9975, 0.4994, 0.6053], ["Ga", 0.1632, 0.8284, 0.6072], ["Ga", 0.9977, 0.9998, 0.6064], ["Ga", 0.161, 0.3292, 0.6035], ["Ga", 0.3272, 0.6627, 0.6093], ["Ga", 0.3266, 0.1632, 0.6044], ["Ga", 0.4948, 0.5005, 0.606], ["Ga", 0.6642, 0.8303, 0.6044], ["Ga", 0.496, 0.9995, 0.6053], ["Ga", 0.6645, 0.3311, 0.605], ["Ga", 0.8285, 0.661, 0.6042], ["Ga", 0.8299, 0.1645, 0.6046], ["N", 0.1652, 0.6649, 0.5924], ["N", 0.3278, 0.9959, 0.5916], ["N", 0.1615, 0.1638, 0.5906], ["N", 0.3285, 0.4992, 0.5922], ["N", 0.4942, 0.8292, 0.5936], ["N", 0.4959, 0.3328, 0.5929], ["N", 0.6623, 0.6629, 0.591], ["N", 0.8309, 0.9981, 0.5914], ["N", 0.663, 0.1633, 0.5911], ["N", 0.8316, 0.4968, 0.5907], ["N", 0.9977, 0.8316, 0.5933], ["N", 0.9956, 0.3322, 0.5914], ["Ga", 0.1671, 0.6667, 0.5502], ["Ga", 0.3324, 0.999, 0.5497], ["Ga", 0.1658, 0.166, 0.5491], ["Ga", 0.3331, 0.5008, 0.55], ["Ga", 0.4985, 0.8322, 0.5505], ["Ga", 0.4997, 0.3337, 0.55], ["Ga", 0.666, 0.6659, 0.5493], ["Ga", 0.8335, 0.9999, 0.5495], ["Ga", 0.6662, 0.1661, 0.5494], ["Ga", 0.8335, 0.4995, 0.5492], ["Ga", 0.0004, 0.8335, 0.5503], ["Ga", 0.9992, 0.3334, 0.5494], ["N", 0.0, 0.5, 0.5358], ["N", 0.1667, 0.8333, 0.5358], ["N", 0.0, 0.0, 0.5358], ["N", 0.1667, 0.3333, 0.5358], ["N", 0.3333, 0.6667, 0.5358], ["N", 0.3333, 0.1667, 0.5358], ["N", 0.5, 0.5, 0.5358], ["N", 0.6667, 0.8333, 0.5358], ["N", 0.5, 0.0, 0.5358], ["N", 0.6667, 0.3333, 0.5358], ["N", 0.8333, 0.6667, 0.5358], ["N", 0.8333, 0.1667, 0.5358], ["Ga", 0.0, 0.5, 0.4936], ["Ga", 0.1667, 0.8333, 0.4936], ["Ga", 0.0, 0.0, 0.4936], ["Ga", 0.1667, 0.3333, 0.4936], ["Ga", 0.3333, 0.6667, 0.4936], ["Ga", 0.3333, 0.1667, 0.4936], ["Ga", 0.5, 0.5, 0.4936], ["Ga", 0.6667, 0.8333, 0.4936], ["Ga", 0.5, 0.0, 0.4936], ["Ga", 0.6667, 0.3333, 0.4936], ["Ga", 0.8333, 0.6667, 0.4936], ["Ga", 0.8333, 0.1667, 0.4936], ["N", 0.1667, 0.6667, 0.4798], ["N", 0.3333, 1.0, 0.4798], ["N", 0.1667, 0.1667, 0.4798], ["N", 0.3333, 0.5, 0.4798], ["N", 0.5, 0.8333, 0.4798], ["N", 0.5, 0.3333, 0.4798], ["N", 0.6667, 0.6667, 0.4798], ["N", 0.8333, 1.0, 0.4798], ["N", 0.6667, 0.1667, 0.4798], ["N", 0.8333, 0.5, 0.4798], ["N", 0.0, 0.8333, 0.4798], ["N", 1.0, 0.3333, 0.4798], ["Ga", 0.1667, 0.6667, 0.4375], ["Ga", 0.3333, 1.0, 0.4375], ["Ga", 0.1667, 0.1667, 0.4375], ["Ga", 0.3333, 0.5, 0.4375], ["Ga", 0.5, 0.8333, 0.4375], ["Ga", 0.5, 0.3333, 0.4375], ["Ga", 0.6667, 0.6667, 0.4375], ["Ga", 0.8333, 1.0, 0.4375], ["Ga", 0.6667, 0.1667, 0.4375], ["Ga", 0.8333, 0.5, 0.4375], ["Ga", 0.0, 0.8333, 0.4375], ["Ga", 1.0, 0.3333, 0.4375], ["N", 0.0, 0.5, 0.4237], ["N", 0.1667, 0.8333, 0.4237], ["N", 0.0, 0.0, 0.4237], ["N", 0.1667, 0.3333, 0.4237], ["N", 0.3333, 0.6667, 0.4237], ["N", 0.3333, 0.1667, 0.4237], ["N", 0.5, 0.5, 0.4237], ["N", 0.6667, 0.8333, 0.4237], ["N", 0.5, 0.0, 0.4237], ["N", 0.6667, 0.3333, 0.4237], ["N", 0.8333, 0.6667, 0.4237], ["N", 0.8333, 0.1667, 0.4237], ["Ga", 0.0, 0.5, 0.3814], ["Ga", 0.1667, 0.8333, 0.3814], ["Ga", 0.0, 0.0, 0.3814], ["Ga", 0.1667, 0.3333, 0.3814], ["Ga", 0.3333, 0.6667, 0.3814], ["Ga", 0.3333, 0.1667, 0.3814], ["Ga", 0.5, 0.5, 0.3814], ["Ga", 0.6667, 0.8333, 0.3814], ["Ga", 0.5, 0.0, 0.3814], ["Ga", 0.6667, 0.3333, 0.3814], ["Ga", 0.8333, 0.6667, 0.3814], ["Ga", 0.8333, 0.1667, 0.3814], ["N", 0.1667, 0.6667, 0.3676], ["N", 0.3333, 1.0, 0.3676], ["N", 0.1667, 0.1667, 0.3676], ["N", 0.3333, 0.5, 0.3676], ["N", 0.5, 0.8333, 0.3676], ["N", 0.5, 0.3333, 0.3676], ["N", 0.6667, 0.6667, 0.3676], ["N", 0.8333, 1.0, 0.3676], ["N", 0.6667, 0.1667, 0.3676], ["N", 0.8333, 0.5, 0.3676], ["N", 0.0, 0.8333, 0.3676], ["N", 1.0, 0.3333, 0.3676], ["H", 0.3333, 1.0, 0.3456], ["H", 0.1667, 0.1667, 0.3456], ["H", 0.3333, 0.5, 0.3456], ["H", 0.5, 0.8333, 0.3456], ["H", 0.6667, 0.6667, 0.3456], ["H", 0.6667, 0.1667, 0.3456], ["H", 0.8333, 0.5, 0.3456], ["H", 0.0, 0.8333, 0.3456], ["H", 1.0, 0.3333, 0.3456], ["Ga", 0.9985, 0.4959, 0.9986], ["Ga", 0.1623, 0.8282, 0.0035], ["Ga", 0.0025, 0.0042, 0.0002], ["Ga", 0.1662, 0.3326, 0.9975], ["Ga", 0.329, 0.6642, 0.9983], ["Ga", 0.3311, 0.1678, 0.0001], ["Ga", 0.5012, 0.5007, 0.0015], ["Ga", 0.6638, 0.8319, 0.0003], ["Ga", 0.4921, 0.998, 0.0021], ["Ga", 0.6652, 0.3352, 0.9988], ["Ga", 0.836, 0.6695, 0.999], ["Ga", 0.8251, 0.1595, 0.9998], ["N", 0.1631, 0.66, 0.0146], ["N", 0.3277, 0.0003, 0.0148], ["N", 0.1662, 0.1705, 0.0142], ["N", 0.3324, 0.4999, 0.013], ["N", 0.4964, 0.8297, 0.0138], ["N", 0.5006, 0.3342, 0.0142], ["N", 0.6683, 0.6679, 0.0134], ["N", 0.831, 0.9974, 0.0133], ["N", 0.6621, 0.1655, 0.014], ["N", 0.8356, 0.5032, 0.0129], ["N", 0.9972, 0.8346, 0.0146], ["N", 0.9961, 0.3265, 0.0126], ["Ga", 0.1662, 0.6647, 0.0562], ["Ga", 0.3328, 0.0008, 0.0566], ["Ga", 0.1669, 0.1679, 0.0558], ["Ga", 0.3326, 0.4998, 0.0554], ["Ga", 0.4991, 0.832, 0.0559], ["Ga", 0.5006, 0.3333, 0.056], ["Ga", 0.6675, 0.667, 0.0559], ["Ga", 0.8334, 0.0, 0.0558], ["Ga", 0.6666, 0.1672, 0.0559], ["Ga", 0.8342, 0.5007, 0.0553], ["Ga", 0.9989, 0.8334, 0.0563], ["Ga", 0.0001, 0.3324, 0.0551], ["N", 0.0, 0.5, 0.0699], ["N", 0.1667, 0.8333, 0.0699], ["N", 0.0, 0.0, 0.0699], ["N", 0.1667, 0.3333, 0.0699], ["N", 0.3333, 0.6667, 0.0699], ["N", 0.3333, 0.1667, 0.0699], ["N", 0.5, 0.5, 0.0699], ["N", 0.6667, 0.8333, 0.0699], ["N", 0.5, 0.0, 0.0699], ["N", 0.6667, 0.3333, 0.0699], ["N", 0.8333, 0.6667, 0.0699], ["N", 0.8333, 0.1667, 0.0699], ["Ga", 0.0, 0.5, 0.1121], ["Ga", 0.1667, 0.8333, 0.1121], ["Ga", 0.0, 0.0, 0.1121], ["Ga", 0.1667, 0.3333, 0.1121], ["Ga", 0.3333, 0.6667, 0.1121], ["Ga", 0.3333, 0.1667, 0.1121], ["Ga", 0.5, 0.5, 0.1121], ["Ga", 0.6667, 0.8333, 0.1121], ["Ga", 0.5, 0.0, 0.1121], ["Ga", 0.6667, 0.3333, 0.1121], ["Ga", 0.8333, 0.6667, 0.1121], ["Ga", 0.8333, 0.1667, 0.1121], ["N", 0.1667, 0.6667, 0.126], ["N", 0.3333, 1.0, 0.126], ["N", 0.1667, 0.1667, 0.126], ["N", 0.3333, 0.5, 0.126], ["N", 0.5, 0.8333, 0.126], ["N", 0.5, 0.3333, 0.126], ["N", 0.6667, 0.6667, 0.126], ["N", 0.8333, 1.0, 0.126], ["N", 0.6667, 0.1667, 0.126], ["N", 0.8333, 0.5, 0.126], ["N", 0.0, 0.8333, 0.126], ["N", 1.0, 0.3333, 0.126], ["Ga", 0.1667, 0.6667, 0.1682], ["Ga", 0.3333, 1.0, 0.1682], ["Ga", 0.1667, 0.1667, 0.1682], ["Ga", 0.3333, 0.5, 0.1682], ["Ga", 0.5, 0.8333, 0.1682], ["Ga", 0.5, 0.3333, 0.1682], ["Ga", 0.6667, 0.6667, 0.1682], ["Ga", 0.8333, 1.0, 0.1682], ["Ga", 0.6667, 0.1667, 0.1682], ["Ga", 0.8333, 0.5, 0.1682], ["Ga", 0.0, 0.8333, 0.1682], ["Ga", 1.0, 0.3333, 0.1682], ["N", 0.0, 0.5, 0.182], ["N", 0.1667, 0.8333, 0.182], ["N", 0.0, 0.0, 0.182], ["N", 0.1667, 0.3333, 0.182], ["N", 0.3333, 0.6667, 0.182], ["N", 0.3333, 0.1667, 0.182], ["N", 0.5, 0.5, 0.182], ["N", 0.6667, 0.8333, 0.182], ["N", 0.5, 0.0, 0.182], ["N", 0.6667, 0.3333, 0.182], ["N", 0.8333, 0.6667, 0.182], ["N", 0.8333, 0.1667, 0.182], ["Ga", 0.0, 0.5, 0.2243], ["Ga", 0.1667, 0.8333, 0.2243], ["Ga", 0.0, 0.0, 0.2243], ["Ga", 0.1667, 0.3333, 0.2243], ["Ga", 0.3333, 0.6667, 0.2243], ["Ga", 0.3333, 0.1667, 0.2243], ["Ga", 0.5, 0.5, 0.2243], ["Ga", 0.6667, 0.8333, 0.2243], ["Ga", 0.5, 0.0, 0.2243], ["Ga", 0.6667, 0.3333, 0.2243], ["Ga", 0.8333, 0.6667, 0.2243], ["Ga", 0.8333, 0.1667, 0.2243], ["N", 0.1667, 0.6667, 0.2381], ["N", 0.3333, 1.0, 0.2381], ["N", 0.1667, 0.1667, 0.2381], ["N", 0.3333, 0.5, 0.2381], ["N", 0.5, 0.8333, 0.2381], ["N", 0.5, 0.3333, 0.2381], ["N", 0.6667, 0.6667, 0.2381], ["N", 0.8333, 1.0, 0.2381], ["N", 0.6667, 0.1667, 0.2381], ["N", 0.8333, 0.5, 0.2381], ["N", 0.0, 0.8333, 0.2381], ["N", 1.0, 0.3333, 0.2381], ["H", 0.3333, 1.0, 0.2601], ["H", 0.1667, 0.1667, 0.2601], ["H", 0.3333, 0.5, 0.2601], ["H", 0.5, 0.8333, 0.2601], ["H", 0.6667, 0.6667, 0.2601], ["H", 0.6667, 0.1667, 0.2601], ["H", 0.8333, 0.5, 0.2601], ["H", 0.0, 0.8333, 0.2601], ["H", 1.0, 0.3333, 0.2601], ["O", 0.1496, 0.3199, 0.6438], ["O", 0.8909, 0.2719, 0.7397], ["O", 0.4788, 0.334, 0.9051], ["O", 0.0888, 0.4938, 0.7917], ["O", 0.1597, 0.6408, 0.9123], ["Ga", 0.161, 0.1654, 0.6673], ["O", 0.5379, 0.0379, 0.739], ["O", 0.4922, 0.0269, 0.6447], ["O", 0.2069, 0.9225, 0.9162], ["O", 0.6869, 0.3507, 0.9602], ["O", 0.2977, 0.6343, 0.6494], ["Ga", 0.4729, 0.5834, 0.887], ["O", 0.6564, 0.5023, 0.6915], ["O", 0.0256, 0.2061, 0.7976], ["Ga", 0.1658, 0.4933, 0.9364], ["O", 0.5, 0.7566, 0.7397], ["Hf", 0.3185, 1.0, 0.6691], ["Ga", 0.6084, 0.7162, 0.8373], ["Ga", 0.8664, 0.2262, 0.8856], ["O", 0.7823, 0.1345, 0.9591], ["Ga", 0.2991, 0.4725, 0.6651], ["O", 0.8104, 0.2912, 0.8536], ["O", 0.1819, 0.653, 0.7278], ["O", 0.2962, 0.6584, 0.9589], ["O", 0.0107, 0.057, 0.7445], ["O", 0.6046, 0.4987, 0.7928], ["O", 0.5376, 0.1241, 0.87], ["O", 0.9829, 0.7445, 0.8543], ["Ga", 0.8173, 0.315, 0.9455], ["Hf", 0.5541, 0.6435, 0.7629], ["O", 0.7844, 0.7859, 0.6906], ["O", 0.9919, 0.498, 0.6458], ["Hf", 0.2937, 0.8241, 0.9348], ["Ga", 0.6212, 0.9735, 0.9451], ["O", 0.0565, 0.5477, 0.8492], ["O", 0.7936, 0.039, 0.885], ["Hf", 0.0365, 0.8759, 0.9392], ["O", 0.9165, 0.8531, 0.9033], ["O", 0.8928, 0.5199, 0.7585], ["Ga", 0.7216, 0.4922, 0.7655], ["O", 0.6881, 0.8226, 0.6436], ["O", 0.7948, 0.6183, 0.6429], ["O", 0.4846, 0.5336, 0.646], ["Hf", 0.3737, 0.3572, 0.9381], ["Hf", 0.4741, 0.3302, 0.7124], ["O", 0.6493, 0.6368, 0.9043], ["O", 0.4551, 0.4656, 0.7393], ["O", 0.1389, 0.4657, 0.6875], ["O", 0.5974, 0.9901, 0.8304], ["Hf", 0.4994, 0.9227, 0.8711], ["Ga", 0.4867, 0.3999, 0.8233], ["Ga", 0.8218, 0.4826, 0.6649], ["Ga", 0.6735, 0.6802, 0.9434], ["Ga", 0.8271, 0.6844, 0.8816], ["O", 0.3399, 0.2008, 0.9617], ["Hf", 0.378, 0.8404, 0.7367], ["O", 0.1975, 0.3602, 0.9572], ["O", 0.611, 0.7685, 0.8005], ["O", 0.3146, 0.2103, 0.743], ["Ga", 0.0098, 0.2091, 0.7271], ["O", 0.2996, 0.2763, 0.8123], ["O", 0.1522, 0.3673, 0.7436], ["Ga", 0.9827, 0.3261, 0.6664], ["O", 0.8416, 0.7081, 0.9583], ["O", 0.5969, 0.3498, 0.8442], ["Ga", 0.9061, 0.0319, 0.7802], ["O", 0.5227, 0.5203, 0.9605], ["O", 0.0307, 0.018, 0.9611], ["O", 0.4649, 0.9643, 0.9631], ["Ga", 0.8153, 0.6564, 0.7107], ["Ga", 0.0089, 0.5289, 0.8887], ["Ga", 0.8915, 0.9578, 0.8747], ["O", 0.0024, 0.374, 0.9062], ["O", 0.9927, 0.4536, 0.9591], ["Ga", 0.3096, 0.96, 0.7893], ["O", 0.1418, 0.8039, 0.9643], ["Hf", 0.2869, 0.3509, 0.7684], ["O", 0.2864, 0.1329, 0.6432], ["O", 0.6549, 0.8299, 0.9586], ["O", 0.3267, 0.4856, 0.9105], ["Hf", 0.9733, 0.3665, 0.8226], ["O", 0.3193, 0.3327, 0.686], ["O", 0.488, 0.1699, 0.691], ["O", 0.3205, 0.8494, 0.6942], ["O", 0.3094, 0.8276, 0.8604], ["O", 0.6821, 0.3253, 0.6439], ["O", 0.8292, 0.5203, 0.8912], ["Hf", 0.6551, 0.1607, 0.6724], ["O", 0.0441, 0.0308, 0.849], ["Hf", 0.0467, 0.4875, 0.751], ["O", 0.6963, 0.0233, 0.6909], ["Hf", 0.6986, 0.1964, 0.7562], ["O", 0.9985, 0.1693, 0.6887], ["Ga", 0.6626, 0.6469, 0.662], ["O", 0.4965, 0.8988, 0.9141], ["O", 0.831, 0.3334, 0.6867], ["Ga", 0.5738, 0.911, 0.794], ["O", 0.3914, 0.8479, 0.7827], ["O", 0.997, 0.0212, 0.6461], ["O", 0.1792, 0.8176, 0.6474], ["O", 0.1771, 0.0312, 0.6944], ["O", 0.7408, 0.6522, 0.7462], ["Ga", 0.9931, 0.8682, 0.8258], ["Ga", 0.1253, 0.2031, 0.8308], ["O", 0.1594, 0.864, 0.8136], ["Hf", 0.1534, 0.6576, 0.6803], ["O", 0.9514, 0.629, 0.6924], ["Ga", 0.1705, 0.0335, 0.7345], ["O", 0.7751, 0.2769, 0.7977], ["O", 0.785, 0.7882, 0.8526], ["O", 0.469, 0.1236, 0.7987], ["O", 0.3786, 0.5331, 0.7855], ["O", 0.831, 0.1621, 0.6449], ["O", 0.2341, 0.9268, 0.752], ["O", 0.5216, 0.7517, 0.8676], ["O", 0.4987, 0.5311, 0.8491], ["O", 0.7305, 0.2393, 0.9103], ["Ga", 0.1432, 0.7405, 0.8434], ["O", 0.6234, 0.3273, 0.7434], ["Hf", 0.8209, 0.9709, 0.6718], ["Hf", 0.6306, 0.3218, 0.8877], ["Hf", 0.6188, 0.188, 0.8281], ["O", 0.0576, 0.2952, 0.8515], ["O", 0.7368, 0.0297, 0.7735], ["O", 0.9129, 0.885, 0.794]]}, "structure_after_r2scan": {"lattice_angstrom": [[9.567, 5.524, 0.0], [-9.567, 5.524, 0.0], [0.0, 0.0, 46.322]], "sites_fractional": [["Ga", 0.9998, 0.5004, 0.6051], ["Ga", 0.1662, 0.8297, 0.6073], ["Ga", 0.0004, 0.001, 0.6063], ["Ga", 0.1637, 0.3305, 0.6035], ["Ga", 0.3297, 0.6638, 0.6091], ["Ga", 0.3293, 0.1646, 0.6043], ["Ga", 0.4974, 0.5019, 0.6062], ["Ga", 0.6669, 0.8317, 0.6044], ["Ga", 0.4992, 0.0013, 0.6052], ["Ga", 0.6672, 0.3323, 0.6052], ["Ga", 0.8312, 0.6622, 0.6042], ["Ga", 0.8323, 0.1656, 0.6046], ["N", 0.1676, 0.666, 0.5924], ["N", 0.3305, 0.9972, 0.5917], ["N", 0.1642, 0.1652, 0.5906], ["N", 0.3312, 0.5005, 0.5922], ["N", 0.4967, 0.8306, 0.5936], ["N", 0.4987, 0.3343, 0.5929], ["N", 0.6647, 0.6641, 0.5911], ["N", 0.8335, 0.9994, 0.5914], ["N", 0.6658, 0.165, 0.591], ["N", 0.8338, 0.4979, 0.5907], ["N", 0.0004, 0.8325, 0.5932], ["N", 0.9983, 0.3333, 0.5914], ["Ga", 0.1674, 0.6669, 0.5502], ["Ga", 0.3326, 0.9991, 0.5498], ["Ga", 0.166, 0.1662, 0.5491], ["Ga", 0.3335, 0.501, 0.55], ["Ga", 0.4987, 0.8325, 0.5505], ["Ga", 0.5, 0.334, 0.5501], ["Ga", 0.6663, 0.666, 0.5494], ["Ga", 0.8338, 0.0001, 0.5496], ["Ga", 0.6666, 0.1664, 0.5494], ["Ga", 0.8336, 0.4996, 0.5492], ["Ga", 0.0008, 0.8337, 0.5503], ["Ga", 0.9995, 0.3336, 0.5494], ["N", 0.0, 0.5, 0.5358], ["N", 0.1667, 0.8333, 0.5358], ["N", 0.0, 0.0, 0.5358], ["N", 0.1667, 0.3333, 0.5358], ["N", 0.3333, 0.6667, 0.5358], ["N", 0.3333, 0.1667, 0.5358], ["N", 0.5, 0.5, 0.5358], ["N", 0.6667, 0.8333, 0.5358], ["N", 0.5, 0.0, 0.5358], ["N", 0.6667, 0.3333, 0.5358], ["N", 0.8333, 0.6667, 0.5358], ["N", 0.8333, 0.1667, 0.5358], ["Ga", 0.0, 0.5, 0.4936], ["Ga", 0.1667, 0.8333, 0.4936], ["Ga", 0.0, 0.0, 0.4936], ["Ga", 0.1667, 0.3333, 0.4936], ["Ga", 0.3333, 0.6667, 0.4936], ["Ga", 0.3333, 0.1667, 0.4936], ["Ga", 0.5, 0.5, 0.4936], ["Ga", 0.6667, 0.8333, 0.4936], ["Ga", 0.5, 0.0, 0.4936], ["Ga", 0.6667, 0.3333, 0.4936], ["Ga", 0.8333, 0.6667, 0.4936], ["Ga", 0.8333, 0.1667, 0.4936], ["N", 0.1667, 0.6667, 0.4798], ["N", 0.3333, 1.0, 0.4798], ["N", 0.1667, 0.1667, 0.4798], ["N", 0.3333, 0.5, 0.4798], ["N", 0.5, 0.8333, 0.4798], ["N", 0.5, 0.3333, 0.4798], ["N", 0.6667, 0.6667, 0.4798], ["N", 0.8333, 1.0, 0.4798], ["N", 0.6667, 0.1667, 0.4798], ["N", 0.8333, 0.5, 0.4798], ["N", 0.0, 0.8333, 0.4798], ["N", 1.0, 0.3333, 0.4798], ["Ga", 0.1667, 0.6667, 0.4375], ["Ga", 0.3333, 1.0, 0.4375], ["Ga", 0.1667, 0.1667, 0.4375], ["Ga", 0.3333, 0.5, 0.4375], ["Ga", 0.5, 0.8333, 0.4375], ["Ga", 0.5, 0.3333, 0.4375], ["Ga", 0.6667, 0.6667, 0.4375], ["Ga", 0.8333, 1.0, 0.4375], ["Ga", 0.6667, 0.1667, 0.4375], ["Ga", 0.8333, 0.5, 0.4375], ["Ga", 0.0, 0.8333, 0.4375], ["Ga", 1.0, 0.3333, 0.4375], ["N", 0.0, 0.5, 0.4237], ["N", 0.1667, 0.8333, 0.4237], ["N", 0.0, 0.0, 0.4237], ["N", 0.1667, 0.3333, 0.4237], ["N", 0.3333, 0.6667, 0.4237], ["N", 0.3333, 0.1667, 0.4237], ["N", 0.5, 0.5, 0.4237], ["N", 0.6667, 0.8333, 0.4237], ["N", 0.5, 0.0, 0.4237], ["N", 0.6667, 0.3333, 0.4237], ["N", 0.8333, 0.6667, 0.4237], ["N", 0.8333, 0.1667, 0.4237], ["Ga", 0.0, 0.5, 0.3814], ["Ga", 0.1667, 0.8333, 0.3814], ["Ga", 0.0, 0.0, 0.3814], ["Ga", 0.1667, 0.3333, 0.3814], ["Ga", 0.3333, 0.6667, 0.3814], ["Ga", 0.3333, 0.1667, 0.3814], ["Ga", 0.5, 0.5, 0.3814], ["Ga", 0.6667, 0.8333, 0.3814], ["Ga", 0.5, 0.0, 0.3814], ["Ga", 0.6667, 0.3333, 0.3814], ["Ga", 0.8333, 0.6667, 0.3814], ["Ga", 0.8333, 0.1667, 0.3814], ["N", 0.1667, 0.6667, 0.3676], ["N", 0.3333, 1.0, 0.3676], ["N", 0.1667, 0.1667, 0.3676], ["N", 0.3333, 0.5, 0.3676], ["N", 0.5, 0.8333, 0.3676], ["N", 0.5, 0.3333, 0.3676], ["N", 0.6667, 0.6667, 0.3676], ["N", 0.8333, 1.0, 0.3676], ["N", 0.6667, 0.1667, 0.3676], ["N", 0.8333, 0.5, 0.3676], ["N", 0.0, 0.8333, 0.3676], ["N", 1.0, 0.3333, 0.3676], ["H", 0.3333, 1.0, 0.3456], ["H", 0.1667, 0.1667, 0.3456], ["H", 0.3333, 0.5, 0.3456], ["H", 0.5, 0.8333, 0.3456], ["H", 0.6667, 0.6667, 0.3456], ["H", 0.6667, 0.1667, 0.3456], ["H", 0.8333, 0.5, 0.3456], ["H", 0.0, 0.8333, 0.3456], ["H", 1.0, 0.3333, 0.3456], ["Ga", 0.003, 0.4986, 0.9986], ["Ga", 0.1663, 0.8305, 0.0033], ["Ga", 0.0061, 0.0063, 0.0005], ["Ga", 0.1706, 0.3354, 0.9969], ["Ga", 0.333, 0.6671, 0.9981], ["Ga", 0.3343, 0.1707, 1.0], ["Ga", 0.5046, 0.5026, 0.0014], ["Ga", 0.6672, 0.833, 0.001], ["Ga", 0.4956, 0.0005, 0.0025], ["Ga", 0.6673, 0.3368, 0.0001], ["Ga", 0.8402, 0.6716, 0.9992], ["Ga", 0.8293, 0.162, 0.0005], ["N", 0.1669, 0.6624, 0.0144], ["N", 0.3307, 0.0027, 0.0147], ["N", 0.1695, 0.1732, 0.0141], ["N", 0.3359, 0.5024, 0.0129], ["N", 0.4998, 0.8317, 0.014], ["N", 0.5028, 0.3364, 0.0146], ["N", 0.672, 0.6693, 0.0137], ["N", 0.8345, 0.9992, 0.0136], ["N", 0.6657, 0.1673, 0.0145], ["N", 0.8397, 0.5054, 0.0131], ["N", 0.0012, 0.8367, 0.0146], ["N", 0.0005, 0.3292, 0.0125], ["Ga", 0.1665, 0.665, 0.0561], ["Ga", 0.333, 0.0012, 0.0566], ["Ga", 0.1674, 0.1685, 0.0558], ["Ga", 0.3329, 0.5001, 0.0553], ["Ga", 0.4992, 0.8321, 0.056], ["Ga", 0.5005, 0.3335, 0.0562], ["Ga", 0.6678, 0.667, 0.0561], ["Ga", 0.8338, 0.0002, 0.056], ["Ga", 0.6668, 0.1673, 0.0562], ["Ga", 0.8349, 0.5013, 0.0554], ["Ga", 0.9994, 0.8336, 0.0563], ["Ga", 0.0009, 0.3329, 0.0552], ["N", 0.0, 0.5, 0.0699], ["N", 0.1667, 0.8333, 0.0699], ["N", 0.0, 0.0, 0.0699], ["N", 0.1667, 0.3333, 0.0699], ["N", 0.3333, 0.6667, 0.0699], ["N", 0.3333, 0.1667, 0.0699], ["N", 0.5, 0.5, 0.0699], ["N", 0.6667, 0.8333, 0.0699], ["N", 0.5, 0.0, 0.0699], ["N", 0.6667, 0.3333, 0.0699], ["N", 0.8333, 0.6667, 0.0699], ["N", 0.8333, 0.1667, 0.0699], ["Ga", 0.0, 0.5, 0.1121], ["Ga", 0.1667, 0.8333, 0.1121], ["Ga", 0.0, 0.0, 0.1121], ["Ga", 0.1667, 0.3333, 0.1121], ["Ga", 0.3333, 0.6667, 0.1121], ["Ga", 0.3333, 0.1667, 0.1121], ["Ga", 0.5, 0.5, 0.1121], ["Ga", 0.6667, 0.8333, 0.1121], ["Ga", 0.5, 0.0, 0.1121], ["Ga", 0.6667, 0.3333, 0.1121], ["Ga", 0.8333, 0.6667, 0.1121], ["Ga", 0.8333, 0.1667, 0.1121], ["N", 0.1667, 0.6667, 0.126], ["N", 0.3333, 1.0, 0.126], ["N", 0.1667, 0.1667, 0.126], ["N", 0.3333, 0.5, 0.126], ["N", 0.5, 0.8333, 0.126], ["N", 0.5, 0.3333, 0.126], ["N", 0.6667, 0.6667, 0.126], ["N", 0.8333, 1.0, 0.126], ["N", 0.6667, 0.1667, 0.126], ["N", 0.8333, 0.5, 0.126], ["N", 0.0, 0.8333, 0.126], ["N", 1.0, 0.3333, 0.126], ["Ga", 0.1667, 0.6667, 0.1682], ["Ga", 0.3333, 1.0, 0.1682], ["Ga", 0.1667, 0.1667, 0.1682], ["Ga", 0.3333, 0.5, 0.1682], ["Ga", 0.5, 0.8333, 0.1682], ["Ga", 0.5, 0.3333, 0.1682], ["Ga", 0.6667, 0.6667, 0.1682], ["Ga", 0.8333, 1.0, 0.1682], ["Ga", 0.6667, 0.1667, 0.1682], ["Ga", 0.8333, 0.5, 0.1682], ["Ga", 0.0, 0.8333, 0.1682], ["Ga", 1.0, 0.3333, 0.1682], ["N", 0.0, 0.5, 0.182], ["N", 0.1667, 0.8333, 0.182], ["N", 0.0, 0.0, 0.182], ["N", 0.1667, 0.3333, 0.182], ["N", 0.3333, 0.6667, 0.182], ["N", 0.3333, 0.1667, 0.182], ["N", 0.5, 0.5, 0.182], ["N", 0.6667, 0.8333, 0.182], ["N", 0.5, 0.0, 0.182], ["N", 0.6667, 0.3333, 0.182], ["N", 0.8333, 0.6667, 0.182], ["N", 0.8333, 0.1667, 0.182], ["Ga", 0.0, 0.5, 0.2243], ["Ga", 0.1667, 0.8333, 0.2243], ["Ga", 0.0, 0.0, 0.2243], ["Ga", 0.1667, 0.3333, 0.2243], ["Ga", 0.3333, 0.6667, 0.2243], ["Ga", 0.3333, 0.1667, 0.2243], ["Ga", 0.5, 0.5, 0.2243], ["Ga", 0.6667, 0.8333, 0.2243], ["Ga", 0.5, 0.0, 0.2243], ["Ga", 0.6667, 0.3333, 0.2243], ["Ga", 0.8333, 0.6667, 0.2243], ["Ga", 0.8333, 0.1667, 0.2243], ["N", 0.1667, 0.6667, 0.2381], ["N", 0.3333, 1.0, 0.2381], ["N", 0.1667, 0.1667, 0.2381], ["N", 0.3333, 0.5, 0.2381], ["N", 0.5, 0.8333, 0.2381], ["N", 0.5, 0.3333, 0.2381], ["N", 0.6667, 0.6667, 0.2381], ["N", 0.8333, 1.0, 0.2381], ["N", 0.6667, 0.1667, 0.2381], ["N", 0.8333, 0.5, 0.2381], ["N", 0.0, 0.8333, 0.2381], ["N", 1.0, 0.3333, 0.2381], ["H", 0.3333, 1.0, 0.2601], ["H", 0.1667, 0.1667, 0.2601], ["H", 0.3333, 0.5, 0.2601], ["H", 0.5, 0.8333, 0.2601], ["H", 0.6667, 0.6667, 0.2601], ["H", 0.6667, 0.1667, 0.2601], ["H", 0.8333, 0.5, 0.2601], ["H", 0.0, 0.8333, 0.2601], ["H", 1.0, 0.3333, 0.2601], ["O", 0.1568, 0.3235, 0.6438], ["O", 0.8984, 0.2721, 0.7399], ["O", 0.4956, 0.344, 0.9049], ["O", 0.1156, 0.496, 0.7887], ["O", 0.169, 0.6521, 0.913], ["Ga", 0.1679, 0.1678, 0.6671], ["O", 0.5565, 0.0412, 0.7381], ["O", 0.5009, 0.0311, 0.6446], ["O", 0.2191, 0.9363, 0.9168], ["O", 0.6864, 0.352, 0.9615], ["O", 0.3029, 0.636, 0.6493], ["Ga", 0.4902, 0.5901, 0.8865], ["O", 0.6655, 0.5058, 0.6911], ["O", 0.0892, 0.1906, 0.7893], ["Ga", 0.1766, 0.5012, 0.9358], ["O", 0.5075, 0.7536, 0.7411], ["Hf", 0.3281, 0.0045, 0.669], ["Ga", 0.6242, 0.7235, 0.837], ["Ga", 0.8799, 0.2412, 0.8868], ["O", 0.7876, 0.1393, 0.96], ["Ga", 0.3046, 0.4743, 0.6654], ["O", 0.8378, 0.3168, 0.8548], ["O", 0.1976, 0.659, 0.727], ["O", 0.3047, 0.6653, 0.9587], ["O", 0.0102, 0.0438, 0.7401], ["O", 0.6354, 0.5134, 0.7929], ["O", 0.5728, 0.1401, 0.8706], ["O", 0.0096, 0.77, 0.8541], ["Ga", 0.8195, 0.3205, 0.9477], ["Hf", 0.5645, 0.6387, 0.7634], ["O", 0.7913, 0.7892, 0.6903], ["O", 0.9975, 0.5002, 0.6456], ["Hf", 0.3056, 0.8357, 0.9341], ["Ga", 0.6298, 0.9755, 0.9466], ["O", 0.0884, 0.5818, 0.8492], ["O", 0.8094, 0.0549, 0.8838], ["Hf", 0.0452, 0.8827, 0.9393], ["O", 0.9327, 0.8699, 0.9028], ["O", 0.9161, 0.53, 0.7586], ["Ga", 0.7447, 0.502, 0.7645], ["O", 0.694, 0.8257, 0.6434], ["O", 0.8009, 0.6218, 0.6429], ["O", 0.4899, 0.5363, 0.6461], ["Hf", 0.3841, 0.3634, 0.9374], ["Hf", 0.4853, 0.3355, 0.712], ["O", 0.6659, 0.648, 0.9045], ["O", 0.4655, 0.4664, 0.739], ["O", 0.1433, 0.469, 0.6877], ["O", 0.6188, 0.9991, 0.8305], ["Hf", 0.5301, 0.9378, 0.872], ["Ga", 0.5097, 0.4127, 0.8217], ["Ga", 0.8285, 0.4854, 0.6648], ["Ga", 0.6825, 0.684, 0.9436], ["Ga", 0.8469, 0.7027, 0.8807], ["O", 0.3464, 0.2082, 0.9618], ["Hf", 0.3926, 0.8432, 0.7365], ["O", 0.2064, 0.3671, 0.9568], ["O", 0.6226, 0.7711, 0.8002], ["O", 0.3257, 0.2088, 0.7431], ["Ga", 0.0145, 0.2072, 0.7266], ["O", 0.3311, 0.2732, 0.8126], ["O", 0.1642, 0.3656, 0.7414], ["Ga", 0.9888, 0.3291, 0.6663], ["O", 0.8506, 0.7127, 0.9586], ["O", 0.6134, 0.3537, 0.8431], ["Ga", 0.926, 0.0267, 0.7773], ["O", 0.5315, 0.5238, 0.9606], ["O", 0.0359, 0.0216, 0.9615], ["O", 0.4732, 0.9698, 0.9635], ["Ga", 0.8256, 0.6622, 0.7098], ["Ga", 0.0261, 0.5437, 0.8879], ["Ga", 0.9076, 0.9725, 0.8734], ["O", 0.0341, 0.3902, 0.9027], ["O", 0.9984, 0.4571, 0.9589], ["Ga", 0.3448, 0.9823, 0.7879], ["O", 0.1516, 0.8107, 0.964], ["Hf", 0.289, 0.3407, 0.7685], ["O", 0.2941, 0.1373, 0.6432], ["O", 0.663, 0.8321, 0.9595], ["O", 0.3437, 0.4958, 0.9104], ["Hf", 0.0016, 0.4102, 0.8228], ["O", 0.3265, 0.3344, 0.6861], ["O", 0.4956, 0.1721, 0.6912], ["O", 0.3327, 0.8558, 0.694], ["O", 0.3354, 0.8525, 0.8658], ["O", 0.6886, 0.328, 0.644], ["O", 0.8485, 0.5388, 0.8898], ["Hf", 0.6628, 0.1629, 0.6728], ["O", 0.0595, 0.048, 0.8479], ["Hf", 0.0613, 0.4872, 0.7485], ["O", 0.7024, 0.0233, 0.6905], ["Hf", 0.7045, 0.2, 0.7576], ["O", 0.0052, 0.1731, 0.6879], ["Ga", 0.6686, 0.6507, 0.6617], ["O", 0.5144, 0.9078, 0.9149], ["O", 0.8377, 0.3365, 0.6867], ["Ga", 0.595, 0.919, 0.7939], ["O", 0.4119, 0.8579, 0.7828], ["O", 0.0041, 0.0234, 0.6458], ["O", 0.1875, 0.8213, 0.6473], ["O", 0.186, 0.0332, 0.694], ["O", 0.7545, 0.6575, 0.7455], ["Ga", 0.025, 0.8909, 0.8247], ["Ga", 0.1532, 0.2138, 0.8272], ["O", 0.204, 0.9046, 0.8158], ["Hf", 0.1637, 0.6639, 0.68], ["O", 0.9611, 0.6326, 0.6921], ["Ga", 0.1807, 0.0338, 0.7338], ["O", 0.8094, 0.298, 0.7989], ["O", 0.8001, 0.8016, 0.8528], ["O", 0.5256, 0.1382, 0.7933], ["O", 0.3974, 0.5197, 0.7879], ["O", 0.8368, 0.1646, 0.6448], ["O", 0.2533, 0.9349, 0.7523], ["O", 0.5339, 0.7569, 0.8671], ["O", 0.5248, 0.539, 0.8495], ["O", 0.755, 0.2652, 0.9109], ["Ga", 0.1779, 0.7783, 0.8461], ["O", 0.6411, 0.3361, 0.7428], ["Hf", 0.8283, 0.9733, 0.6716], ["Hf", 0.6493, 0.3384, 0.8866], ["Hf", 0.6537, 0.2023, 0.8283], ["O", 0.0821, 0.3139, 0.8426], ["O", 0.762, 0.0398, 0.7751], ["O", 0.9272, 0.8807, 0.7937]]}, "definitions": "The barrier for holes is the channel's valence edge less the insulator's, and that for electrons is the insulator's conduction edge less the channel's. By our own rule, the glass's valence edge passes over one filled level for every 20 anions, which in oxides usually puts it 0.2 to 0.7 eV under the highest, and with nitrogen can put it further. Its conduction edge passes over up to as many empty levels that are spread over fewer than ten atoms.", "run_times": ["r²SCAN and HSE06 on the channel's crystal (4 atoms): 11 s on 16 vCPUs (Intel Xeon).", "melt, quench and vibrations of the glass with PET-MAD, 6 runs (108 atoms): 5,828 to 6,264 s each on 4 vCPUs (AMD EPYC).", "r²SCAN relaxation of the glass in the DFT code, 6 runs (108 atoms): 236 to 1,474 s each on 16 vCPUs (AMD EPYC, Intel Xeon).", "levels of the glass in the DFT code, once with HSE06 and twice with dielectric-dependent PBE0, 6 runs (108 atoms): 441 to 980 s each on 16 vCPUs (AMD EPYC, Intel Xeon).", "melt and quench of the insulator on the channel with PET-MAD, 10 runs (293 atoms): 971 to 2,574 s each on 16 vCPUs (AMD EPYC, Intel Xeon).", "r²SCAN relaxation of the stack in the DFT code, 10 runs (383 atoms): 378 to 1,233 s each on 16 vCPUs (AMD EPYC, Intel Xeon)."]}